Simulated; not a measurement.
{"formula": "Bi5O7Br", "space_group": "Cmce", "property": "band gap", "method": {"name": "HSE06, without phonons or spin–orbit coupling, but for the values that name the coupling", "program": "dft", "known_error": "In our tests on 56 compounds of Tl, Pb or Bi, HSE06 without spin–orbit coupling missed the measured gap by 0.5 eV on average, and was usually too wide."}, "notes": ["HSE06's band edges were sought on its k-mesh, at points where the ground state's bands lie at or near their edges, and where its own levels pointed to a narrower gap. So a place that symmetry doesn't fix is usually taken from those bands, and is only rough.", "The change that spin–orbit coupling makes to the gap is from HSE06 made self-consistent with it.", "HSE06's band edges weren't searched for again with the coupling, so its gap with that may really be narrower.", "In our tests on 16 gaps under 4 eV, HSE06 with the coupling was 0.2 eV narrower than measured on average, and it can be 1 eV narrower in an ionic crystal.", "Coordinates of k are in the reciprocal axes of the conventional cell."], "caution": "The crystal's structure or ground state is in some doubt; see the notes after the results.", "values": {"band_gap_eV": 3.95, "gap_type": "direct", "valence_top_at": "near k = (1, 0.43, 0)", "conduction_bottom_at": "near k = (1, 0.43, 0)", "least_direct_gap_eV": 3.95, "band_gap_with_spin_orbit_eV": 3.57, "gap_type_with_spin_orbit": "indirect", "least_direct_gap_with_spin_orbit_eV": 3.66}, "structure": {"cell": {"a": 16.069, "b": 5.283, "c": 22.917}, "sites": [["Bi", "8f", 0, 0.2145, 0.199], ["Bi", "16g", 0.1678, 0.228, 0.5599], ["Bi", "16g", 0.1747, 0.1997, 0.3108], ["O", "8e", 0.25, 0.4887, 0.25], ["O", "16g", 0.0811, 0.0253, 0.7461], ["O", "16g", 0.1851, 0.2106, 0.6508], ["O", "16g", 0.2061, 0.1556, 0.4479], ["Br", "8f", 0, 0.1854, 0.4025]], "relaxed_in": "r²SCAN+rVV10", "starting_structure": "a measured one from the Crystallography Open Database"}, "ground_state": {"method": "r²SCAN+rVV10", "program": "dft", "energy_above_hull_meV_per_atom": 1, "band_gap_eV": 3.31, "band_gap_with_spin_orbit_eV": 2.95, "magnetic_order": "none"}, "notes_on_the_results": {"notes": ["The remaining notes are on the crystal's structure and ground state.", "Learned potentials relaxed some other structures of this formula and put them higher, and DFT didn't calculate them, so one may still be lower.", "The ground state's band edges weren't searched for again with spin–orbit coupling, so its gap with that may be too wide."]}, "run_times": {"this_property": ["HSE06 single point with band energies, 2 runs (52 atoms, 12 k-points): 38 s (bands at 2 k-points) and 67 s (bands at 6 k-points) on 32 vCPUs (AMD EPYC).", "HSE06+SOC single point with band energies (52 atoms, 12 k-points, bands at 2 k-points): 6.9 min on 32 vCPUs (Intel Xeon).", "Together these used 4.6 vCPU-hours."]}}